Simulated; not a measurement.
{"formula": "Ba2AlNbO6", "space_group": "Fm-3m", "property": "vacancy", "of": {"defect": "O vacancy", "charge": 0}, "method": {"name": "r²SCAN supercell, relaxed in a fixed cell", "program": "dft", "known_error": "In 25 pure metals the vacancy's energy was 0.3 eV from the measured one on average and up to 1.1 eV off, and O's in twelve oxides 0.8 eV and up to 1.9; no alloy or metallic compound was checked, and of magnetic compounds only two oxides, whose O vacancies were 0.3 and 0.9 eV too high."}, "notes": ["It is in a supercell of 80 atoms that repeats every 11.3 Å.", "In the compound the chemical potential of O is at most its element's, and wherever it is lower, the vacancy costs less by as much.", "Only the neutral defect was calculated, though in a crystal with a gap a charged one may cost less.", "The remaining notes are on the crystal's structure and ground state.", "In a wide-gap oxide of Ti, V, Nb, Ta, Mo or W, the gap in r²SCAN is typically 0 to 15% below the measured edge of absorption, by our tests."], "structure": {"cell": {"a": 7.976}, "sites": [["Ba", "8c", 0.25, 0.25, 0.25], ["Al", "4a", 0, 0, 0], ["Nb", "4b", 0.5, 0.5, 0.5], ["O", "24e", 0.2476, 0, 0]], "relaxed_in": "r²SCAN", "starting_structure": "a calculated one from the Alexandria database"}, "values": {"formation_energy_with_its_atom_put_in_its_element_eV": 6.8, "the_same_with_no_atom_moved_eV": 6.92, "element_as": "O₂ molecules", "change_of_net_moment_muB": 0.0}, "ground_state": {"method": "r²SCAN", "program": "dft", "energy_above_hull_meV_per_atom": 10, "magnetic_order": "none"}, "notes_on_the_results": {"notes": ["Relaxing moves the nearest atoms: 1 Al by 0.09 Å outwards; 1 Nb by 0.09 Å outwards.", "The crystal's gap in r²SCAN is 3.48 eV, and the vacancy leaves 2.0 electrons in it, about 3.0 eV above the valence band.", "A learned potential (PET-OMat) gave DFT its first guess, and found no other low minimum by pushing the atoms around this vacancy."]}, "run_times": {"this_property": ["The learned potential PET-OMat, relaxations of a supercell with a vacancy (79 atoms, 1 defect position): 59 s on 16 vCPUs (AMD EPYC).", "r²SCAN relaxation in a fixed cell, 2 runs (2×2×2 k-mesh): 21 s (80 atoms, 5 steps) and 24 s (79 atoms, 8 steps) on 16 vCPUs (AMD EPYC).", "r²SCAN single point, 3 runs (79 atoms): from 18 s (16 k-points) to 26 s (2×2×2 k-mesh, spin-polarised) on 16 vCPUs (AMD EPYC), summing to 68 s.", "r²SCAN single point, 3 runs: from 4 s (10 atoms, 4×4×4 k-mesh) to 23 s (79 atoms, 2×2×2 k-mesh) on 4 vCPUs (AMD EPYC), summing to 32 s.", "Together these used 48 vCPU-minutes.", "Its runs, timed or not, include those on the perfect crystal, but not any shared ones behind its element's energy."]}}